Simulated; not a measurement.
{"material": "BiAl₀.₅Sc₀.₅O₃/LaGaO₃ on SrTiO₃(001)", "family": "junctions of perovskite oxides", "design": {"substrate": "SrTiO3", "face": "001", "first": "BiAl0.5Sc0.5O3", "second": "LaGaO3"}, "junction": "BiAl₀.₅Sc₀.₅O₃/LaGaO₃ on SrTiO₃(001)", "structure": "perovskite", "substrate": "SrTiO₃", "face": "(001)", "method": {"program": "dft", "version": "0.2.0 for most permittivities and relaxations of superlattices", "settings": "PAW at 520 eV. Each layer is relaxed in r²SCAN as a strained bulk crystal. Its band edges are those of a dielectric-dependent hybrid, which is PBE0 with its share of exact exchange set once to the inverse of the layer's electronic permittivity in r²SCAN. r²SCAN adds the shifts from a finer k-mesh and from spin–orbit coupling. The potentials at the atoms of an r²SCAN superlattice line up the two layers, whose middles are held while the interfaces relax, and the barriers are the mean of its two interfaces'."}, "check_against_measurements": {"summary": "The barrier for holes was compared with five measured junctions (Schafranek et al., 2011; Treske et al., 2015; Baniecki et al., 2017; Kim et al., 2019; Hoffmann et al., 2026), which are too few for a verdict. Two of the five are photoemission values that their authors think 0.3 and 0.4 eV too small, and two more junctions were left out since laboratories disagree. Its mean error was 0.58 eV in a value, more than the measured values' mean size of 0.34 eV, and 0.43 eV in a change between two junctions, which beats predicting no change (0.73 eV) only through one of the five. Two barriers calculated as 1.1 eV were measured as 0.16 and 0.30 eV, and one calculated as −0.54 eV as 0.15 eV. HSE06, which hadn't been chosen beforehand, did better on the same five, with 0.37 eV in a value and 0.16 eV in a change. The barrier for electrons did worse than predicting no change, with a mean error of 1.2 eV on six junctions, whose values were derived from valence offsets and gaps, or from tunnelling fits that their authors call underestimates (Kim et al., 2017 and 2019; Cho et al., 2021). Alloys and the gaps are unchecked.", "properties": {"barrier for holes": {"bar": "missed, with too few cases, an error in a change of 0.43 eV, against a bar of 0.35 and 0.73 for predicting no change, and an error in a value of 0.58 eV, against a bar of 0.17", "least_change_taken_as_resolved": "0.75 eV"}}, "failed": {"barrier for electrons": "an error in a change of 0.83 eV, against a bar of 0.13 and 0.27 for predicting no change"}}, "warnings": "An alloy is one small ordered cell, the interfaces are undoped, and the atoms don't vibrate. Whether a layer could be grown, or would relax its strain, separate or take another structure, is untested. Each bulk layer keeps a centre of inversion, so a ferroelectric is calculated unpolarised. The superlattice's free planes can polarise. In five junctions with a titanate, barring their moves in the plane changed the r²SCAN line-up by up to 0.05 eV. Relaxed in the DFT code's r²SCAN, eleven alloys' lattice constants lay from 0.1% below to 0.8% above the interpolated ones, so an alloy's strains can be out by that much. Two B cations in equal amounts are in rock-salt order, whose gap may be far from a random alloy's. The layers share an AO plane at one interface and a BO₂ plane at the other, and the barriers are the mean of the two. Those planes leave no charge even where the cations' valences differ, so any electron gas is left out.", "definitions": "The barrier for electrons is the second layer's conduction edge less the first's, and that for holes is the first's valence edge less the second's. Of the four methods, the last is the result, and the only one that the check against measurements speaks of. The substrate only sets the lattice in the plane. Strain is positive under tension, against a lattice that in an alloy is interpolated linearly between calculated ones.", "barriers_from_the_first_layer_into_the_second_eV": {"r²SCAN": {"electrons": 0.587, "holes": 0.763}, "HSE06": {"electrons": 0.749, "holes": 1.012}, "dielectric-dependent hybrid": {"electrons": 0.834, "holes": 1.235}, "that hybrid with spin–orbit coupling": {"electrons": 1.421, "holes": 1.199}}, "calculated_alignment": "straddling (type I)", "layers": [{"material": "BiAl₀.₅Sc₀.₅O₃", "is_an_ordered_model_of_an_alloy": true, "strains_along_the_cell_vectors_in_the_plane_percent": [0.02, 0.02], "principal_strains_in_the_plane_percent": [0.02, 0.02], "strain_along_the_growth_percent": -0.06, "mean_bonds_A": {"Al–O": 1.93, "Sc–O": 2.105}, "mean_B_O_B_angles_degrees": {"in the plane": 150.8, "across the plane": 151.0}, "electronic_permittivity_r2scan": 6.18, "share_of_exact_exchange": 0.162, "orbitals_of_the_edges_r2scan": {"valence": {"O 2s": 0.006, "O 2p": 0.828, "Sc 3d": 0.007, "Bi 6s": 0.145}, "conduction": {"O 2s": 0.134, "O 2p": 0.163, "Sc 4s": 0.006, "Sc 3d": 0.089, "Bi 6p": 0.603}}, "gap_eV": {"r²SCAN": 3.007, "HSE06": 3.629, "dielectric-dependent hybrid": 3.707, "that hybrid with spin–orbit coupling": 3.156}, "structure_before_relaxing_A": {"symbols": ["O", "O", "O", "O", "O", "O", "O", "O", "O", "O", "O", "O", "Al", "Sc", "Sc", "Al", "Bi", "Bi", "Bi", "Bi"], "cell": [[5.524, 0.0, 0.0], [0.0, 5.524, 0.0], [0.0, 0.0, 7.810152]], "positions": [[1.2429, 1.5191, -0.195246], [4.0049, 1.2429, 0.195246], [1.5191, 4.2811, -0.195246], [4.2811, 4.0049, 0.195246], [0.276211, 0.0, 1.952538], [2.485789, 2.762, 1.952538], [1.2429, 1.5191, 4.100322], [4.0049, 1.2429, 3.709829], [1.5191, 4.2811, 4.100322], [4.2811, 4.0049, 3.709829], [-0.276211, 0.0, 5.857614], [3.038211, 2.762, 5.857614], [0.0, 0.0, 0.0], [2.762, 2.762, 0.0], [0.0, 0.0, 3.905076], [2.762, 2.762, 3.905076], [2.762, 0.0, 1.952538], [0.0, 2.762, 1.952538], [2.762, 0.0, 5.857614], [0.0, 2.762, 5.857614]]}, "structure_after_relaxing_A": {"symbols": ["O", "O", "O", "O", "O", "O", "O", "O", "O", "O", "O", "O", "Al", "Sc", "Sc", "Al", "Bi", "Bi", "Bi", "Bi"], "cell": [[5.524, 0.0, 0.0], [0.0, 5.524, 0.0], [-0.018955, 0.0, 7.806604]], "positions": [[1.005489, 1.599559, 7.491938], [3.973071, 1.089122, 0.382147], [1.531974, 4.434878, 7.424458], [4.499556, 3.924441, 0.314666], [0.487104, 0.108072, 1.865227], [2.265418, 2.870072, 2.038075], [1.201593, 1.672878, 4.285449], [3.776966, 1.162441, 3.588636], [1.728079, 4.361559, 4.217968], [4.303452, 3.851122, 3.521155], [5.017941, -0.108072, 5.941377], [3.239627, 2.653928, 5.768529], [-0.0, -0.0, -0.0], [2.762, 2.762, -0.0], [-0.009477, -0.0, 3.903302], [2.752523, 2.762, 3.903302], [2.792248, -0.215655, 2.004651], [-0.039725, 2.546345, 1.898651], [2.712797, 0.215655, 5.801954], [0.020771, 2.977655, 5.907953]]}}, {"material": "LaGaO₃", "is_an_ordered_model_of_an_alloy": false, "strains_along_the_cell_vectors_in_the_plane_percent": [0.27, 0.27], "principal_strains_in_the_plane_percent": [0.27, 0.27], "strain_along_the_growth_percent": -0.28, "mean_bonds_A": {"Ga–O": 1.982}, "mean_B_O_B_angles_degrees": {"in the plane": 160.0, "across the plane": 157.4}, "electronic_permittivity_r2scan": 4.63, "share_of_exact_exchange": 0.216, "orbitals_of_the_edges_r2scan": {"valence": {"O 2p": 0.932, "La 5p": 0.015, "La 5d": 0.04, "La 4f": 0.008}, "conduction": {"O 2s": 0.251, "O 2p": 0.09, "Ga 4s": 0.512, "La 5s": 0.013, "La 6s": 0.073, "La 5d": 0.052, "La 4f": 0.009}}, "gap_eV": {"r²SCAN": 4.358, "HSE06": 5.389, "dielectric-dependent hybrid": 5.776, "that hybrid with spin–orbit coupling": 5.777}, "structure_before_relaxing_A": {"symbols": ["O", "O", "O", "O", "O", "O", "O", "O", "O", "O", "O", "O", "Ga", "Ga", "Ga", "Ga", "La", "La", "La", "La"], "cell": [[5.524, 0.0, 0.0], [0.0, 5.524, 0.0], [0.0, 0.0, 7.777301]], "positions": [[1.2429, 1.5191, -0.194455], [4.0049, 1.2429, 0.194455], [1.5191, 4.2811, -0.194455], [4.2811, 4.0049, 0.194455], [0.276168, 0.0, 1.944325], [2.485832, 2.762, 1.944325], [1.2429, 1.5191, 4.083106], [4.0049, 1.2429, 3.694196], [1.5191, 4.2811, 4.083106], [4.2811, 4.0049, 3.694196], [-0.276168, 0.0, 5.832976], [3.038168, 2.762, 5.832976], [0.0, 0.0, 0.0], [2.762, 2.762, 0.0], [0.0, 0.0, 3.888651], [2.762, 2.762, 3.888651], [2.762, 0.0, 1.944325], [0.0, 2.762, 1.944325], [2.762, 0.0, 5.832976], [0.0, 2.762, 5.832976]]}, "structure_after_relaxing_A": {"symbols": ["O", "O", "O", "O", "O", "O", "O", "O", "O", "O", "O", "O", "Ga", "Ga", "Ga", "Ga", "La", "La", "La", "La"], "cell": [[5.524, 0.0, 0.0], [0.0, 5.524, 0.0], [0.0, 0.0, 7.768151]], "positions": [[1.249102, 1.516124, 7.479342], [4.011102, 1.245876, 0.288809], [1.512898, 4.278124, 7.479342], [4.274898, 4.007876, 0.288809], [0.384251, 0.051706, 1.942038], [2.377749, 2.813706, 1.942038], [1.249102, 1.516124, 4.172884], [4.011102, 1.245876, 3.595267], [1.512898, 4.278124, 4.172884], [4.274898, 4.007876, 3.595267], [5.139749, -0.051706, 5.826113], [3.146251, 2.710294, 5.826113], [0.0, -0.0, 0.0], [2.762, 2.762, 0.0], [0.0, -0.0, 3.884075], [2.762, 2.762, 3.884075], [2.792411, -0.119571, 1.942038], [-0.030411, 2.642429, 1.942038], [2.731589, 0.119571, 5.826113], [0.030411, 2.881571, 5.826113]]}}], "superlattice": {"thicknesses_A": {"BiAl₀.₅Sc₀.₅O₃": 21.5, "LaGaO₃": 25.2}, "atoms_held": [1, 3, 6, 8, 11, 14, 17, 20, 23, 26, 29, 31, 34, 36, 39, 42, 45, 48, 51, 53, 56, 59, 63, 66, 70, 73, 76, 79, 82, 85, 89, 92, 95, 98, 102, 105, 108, 111, 115, 118], "structure_before_relaxing_A": {"symbols": ["O", "O", "O", "O", "O", "O", "O", "O", "O", "O", "O", "O", "O", "O", "O", "O", "O", "O", "O", "O", "O", "O", "O", "O", "O", "O", "O", "O", "O", "O", "O", "O", "O", "Al", "Al", "Al", "Sc", "Sc", "Sc", "Sc", "Sc", "Al", "Al", "Al", "Bi", "Bi", "Bi", "Bi", "Bi", "Bi", "Bi", "Bi", "Bi", "Bi", "Bi", "O", "O", "O", "O", "O", "O", "O", "O", "O", "O", "O", "O", "O", "O", "O", "O", "O", "O", "O", "O", "O", "O", "O", "O", "O", "O", "O", "O", "O", "O", "O", "O", "O", "O", "O", "O", "O", "O", "O", "Ga", "Ga", "Ga", "Ga", "Ga", "Ga", "Ga", "Ga", "Ga", "Ga", "Ga", "Ga", "Ga", "La", "La", "La", "La", "La", "La", "La", "La", "La", "La", "La", "La", "La"], "cell": [[5.524, 0.0, 0.0], [0.0, 5.524, 0.0], [-0.052126, 0.0, 46.714652]], "positions": [[0.972318, 1.599559, 46.399986], [1.005489, 1.599559, 7.491938], [0.986534, 1.599559, 15.298542], [3.954116, 1.089122, 8.188751], [3.935161, 1.089122, 15.995355], [1.498803, 4.434878, 46.332506], [1.531974, 4.434878, 7.424458], [1.513019, 4.434878, 15.231062], [4.480601, 3.924441, 8.12127], [4.461646, 3.924441, 15.927874], [0.487104, 0.108072, 1.865227], [0.468149, 0.108072, 9.671831], [0.449194, 0.108072, 17.478435], [2.265418, 2.870072, 2.038075], [2.246463, 2.870072, 9.844679], [2.227508, 2.870072, 17.651283], [1.201593, 1.672878, 4.285449], [1.182638, 1.672878, 12.092053], [1.163683, 1.672878, 19.898657], [3.776966, 1.162441, 3.588636], [3.758011, 1.162441, 11.39524], [3.739056, 1.162441, 19.201844], [1.728079, 4.361559, 4.217968], [1.709124, 4.361559, 12.024572], [1.690169, 4.361559, 19.831176], [4.303452, 3.851122, 3.521155], [4.284497, 3.851122, 11.327759], [4.265542, 3.851122, 19.134363], [5.017941, 5.415928, 5.941377], [4.998986, 5.415928, 13.747981], [3.239627, 2.653928, 5.768529], [3.220672, 2.653928, 13.575133], [3.201717, 2.653928, 21.381737], [-0.0, 0.0, -0.0], [5.505045, 0.0, 7.806604], [5.48609, 0.0, 15.613208], [2.743045, 2.762, 7.806604], [2.72409, 2.762, 15.613208], [5.514523, 0.0, 3.903302], [5.495568, 0.0, 11.709906], [5.476613, 0.0, 19.51651], [2.752523, 2.762, 3.903302], [2.733568, 2.762, 11.709906], [2.714613, 2.762, 19.51651], [2.792248, 5.308345, 2.004651], [2.773293, 5.308345, 9.811255], [2.754338, 5.308345, 17.617859], [5.484275, 2.546345, 1.898651], [5.46532, 2.546345, 9.705255], [5.446365, 2.546345, 17.511859], [2.712797, 0.215655, 5.801954], [2.693842, 0.215655, 13.608558], [0.020771, 2.977655, 5.907953], [0.001816, 2.977655, 13.714557], [-0.017139, 2.977655, 21.521161], [1.196976, 1.516124, 23.12139], [1.196976, 1.516124, 30.889541], [1.196976, 1.516124, 38.657692], [3.958976, 1.245876, 23.699008], [3.958976, 1.245876, 31.467159], [3.958976, 1.245876, 39.23531], [4.011102, 1.245876, 0.288809], [1.460772, 4.278124, 23.12139], [1.460772, 4.278124, 30.889541], [1.460772, 4.278124, 38.657692], [4.222772, 4.007876, 23.699008], [4.222772, 4.007876, 31.467159], [4.222772, 4.007876, 39.23531], [4.274898, 4.007876, 0.288809], [0.332125, 0.051706, 25.352237], [0.332125, 0.051706, 33.120388], [0.332125, 0.051706, 40.888539], [2.325623, 2.813706, 25.352237], [2.325623, 2.813706, 33.120388], [2.325623, 2.813706, 40.888539], [1.196976, 1.516124, 27.583083], [1.196976, 1.516124, 35.351234], [1.196976, 1.516124, 43.119385], [3.958976, 1.245876, 27.005466], [3.958976, 1.245876, 34.773617], [3.958976, 1.245876, 42.541768], [1.460772, 4.278124, 27.583083], [1.460772, 4.278124, 35.351234], [1.460772, 4.278124, 43.119385], [4.222772, 4.007876, 27.005466], [4.222772, 4.007876, 34.773617], [4.222772, 4.007876, 42.541768], [5.087623, 5.472294, 21.468161], [5.087623, 5.472294, 29.236312], [5.087623, 5.472294, 37.004463], [5.087623, 5.472294, 44.772614], [3.094125, 2.710294, 29.236312], [3.094125, 2.710294, 37.004463], [3.094125, 2.710294, 44.772614], [5.471874, -0.0, 23.410199], [5.471874, -0.0, 31.17835], [5.471874, -0.0, 38.946501], [2.709874, 2.762, 23.410199], [2.709874, 2.762, 31.17835], [2.709874, 2.762, 38.946501], [2.762, 2.762, 0.0], [5.471874, -0.0, 27.294274], [5.471874, -0.0, 35.062425], [5.471874, -0.0, 42.830576], [2.709874, 2.762, 27.294274], [2.709874, 2.762, 35.062425], [2.709874, 2.762, 42.830576], [2.740285, 5.404429, 25.352237], [2.740285, 5.404429, 33.120388], [2.740285, 5.404429, 40.888539], [5.441463, 2.642429, 25.352237], [5.441463, 2.642429, 33.120388], [5.441463, 2.642429, 40.888539], [2.679463, 0.119571, 21.468161], [2.679463, 0.119571, 29.236312], [2.679463, 0.119571, 37.004463], [2.679463, 0.119571, 44.772614], [-0.021715, 2.881571, 29.236312], [-0.021715, 2.881571, 37.004463], [-0.021715, 2.881571, 44.772614]]}, "structure_after_relaxing_A": {"symbols": ["O", "O", "O", "O", "O", "O", "O", "O", "O", "O", "O", "O", "O", "O", "O", "O", "O", "O", "O", "O", "O", "O", "O", "O", "O", "O", "O", "O", "O", "O", "O", "O", "O", "Al", "Al", "Al", "Sc", "Sc", "Sc", "Sc", "Sc", "Al", "Al", "Al", "Bi", "Bi", "Bi", "Bi", "Bi", "Bi", "Bi", "Bi", "Bi", "Bi", "Bi", "O", "O", "O", "O", "O", "O", "O", "O", "O", "O", "O", "O", "O", "O", "O", "O", "O", "O", "O", "O", "O", "O", "O", "O", "O", "O", "O", "O", "O", "O", "O", "O", "O", "O", "O", "O", "O", "O", "O", "Ga", "Ga", "Ga", "Ga", "Ga", "Ga", "Ga", "Ga", "Ga", "Ga", "Ga", "Ga", "Ga", "La", "La", "La", "La", "La", "La", "La", "La", "La", "La", "La", "La", "La"], "cell": [[5.524, 0.0, 0.0], [0.0, 5.524, 0.0], [-0.052126, 0.0, 46.714652]], "positions": [[1.191901, 1.469955, 46.407278], [1.005489, 1.599559, 7.491938], [0.966378, 1.61344, 15.309804], [3.954116, 1.089122, 8.188751], [3.921547, 1.074734, 15.995347], [1.458181, 4.287449, 46.428895], [1.531974, 4.434878, 7.424458], [1.510874, 4.437679, 15.225039], [4.480601, 3.924441, 8.12127], [4.461404, 3.922332, 15.927666], [0.438485, 0.048682, 1.858305], [0.468149, 0.108072, 9.671831], [0.445188, 0.132746, 17.465872], [2.33238, 2.912795, 1.970369], [2.246463, 2.870072, 9.844679], [2.22393, 2.828287, 17.640169], [1.231879, 1.672586, 4.269149], [1.182638, 1.672878, 12.092053], [1.172579, 1.64568, 19.902219], [3.810273, 1.184873, 3.579817], [3.758011, 1.162441, 11.39524], [3.744063, 1.169201, 19.204008], [1.771947, 4.381392, 4.132825], [1.709124, 4.361559, 12.024572], [1.609003, 4.285335, 19.834207], [4.318096, 3.838513, 3.508799], [4.284497, 3.851122, 11.327759], [4.206839, 3.874441, 19.159746], [5.024919, 5.404971, 5.928725], [4.998986, 5.415928, 13.747981], [3.243488, 2.66402, 5.765161], [3.220672, 2.653928, 13.575133], [3.183277, 2.67295, 21.427096], [0.034149, -0.004803, 0.014052], [5.505045, 0.0, 7.806604], [5.485885, -0.00591, 15.6083], [2.743045, 2.762, 7.806604], [2.72622, 2.772428, 15.617969], [5.497496, 0.029742, 3.874782], [5.495568, 0.0, 11.709906], [5.486232, -0.040431, 19.499715], [2.768805, 2.743498, 3.881554], [2.733568, 2.762, 11.709906], [2.702292, 2.755792, 19.520667], [2.703168, 5.205231, 1.974991], [2.773293, 5.308345, 9.811255], [2.787817, 5.333424, 17.621712], [5.36665, 2.602334, 1.844476], [5.46532, 2.546345, 9.705255], [5.472576, 2.516724, 17.510455], [2.710708, 0.220818, 5.770528], [2.693842, 0.215655, 13.608558], [0.011811, 2.982182, 5.905738], [0.001816, 2.977655, 13.714557], [0.051858, 2.884236, 21.491979], [1.152646, 1.568035, 23.083893], [1.196976, 1.516124, 30.889541], [1.187112, 1.523976, 38.668879], [3.915465, 1.221051, 23.729856], [3.958976, 1.245876, 31.467159], [3.948624, 1.231855, 39.248904], [4.084006, 1.254398, 0.306723], [1.485661, 4.290246, 23.123552], [1.460772, 4.278124, 30.889541], [1.471431, 4.285307, 38.669944], [4.223353, 4.002459, 23.741829], [4.222772, 4.007876, 31.467159], [4.232957, 3.99318, 39.249307], [4.354172, 3.995283, 0.311825], [0.339626, 0.066145, 25.343218], [0.332125, 0.051706, 33.120388], [0.328106, 0.047829, 40.910837], [2.319436, 2.802136, 25.352269], [2.325623, 2.813706, 33.120388], [2.331024, 2.805844, 40.911665], [1.205238, 1.505292, 27.590468], [1.196976, 1.516124, 35.351234], [1.201073, 1.498928, 43.145081], [3.968597, 1.245298, 27.017535], [3.958976, 1.245876, 34.773617], [3.965965, 1.240178, 42.584722], [1.459738, 4.27275, 27.581921], [1.460772, 4.278124, 35.351234], [1.454331, 4.265991, 43.143626], [4.226266, 4.006552, 27.00853], [4.222772, 4.007876, 34.773617], [4.218119, 4.00724, 42.579992], [5.085552, 5.470522, 21.512914], [5.089255, 5.468327, 29.239211], [5.087623, 5.472294, 37.004463], [5.102581, 5.455198, 44.857645], [3.094, 2.711973, 29.236887], [3.094125, 2.710294, 37.004463], [3.087679, 2.71231, 44.811085], [5.45426, -0.008712, 23.415798], [5.471874, 0.0, 31.17835], [5.472001, -0.003671, 38.960253], [2.742256, 2.771111, 23.390926], [2.709874, 2.762, 31.17835], [2.710478, 2.758431, 38.95791], [2.722173, 2.714879, 0.027963], [5.475568, -0.002156, 27.298097], [5.471874, 0.0, 35.062425], [5.472439, -0.009786, 42.876235], [2.710966, 2.754524, 27.292584], [2.709874, 2.762, 35.062425], [2.70767, 2.752127, 42.863006], [2.744497, 5.389932, 25.381155], [2.740285, 5.404429, 33.120388], [2.739279, 5.397609, 40.91302], [5.44593, 2.63456, 25.349548], [5.441463, 2.642429, 33.120388], [5.441563, 2.633681, 40.913175], [2.698412, 0.15185, 21.496941], [2.68147, 0.116254, 29.241971], [2.679463, 0.119571, 37.004463], [2.686417, 0.09723, 44.801669], [-0.022205, 2.878367, 29.235175], [-0.021715, 2.881571, 37.004463], [-0.02735, 2.864145, 44.804862]]}}, "run_times": ["r²SCAN relaxation of a strained layer in the DFT code, 4 runs (20 atoms): 34 to 106 s each on 16 vCPUs (AMD EPYC, Intel Xeon).", "r²SCAN bands and permittivity of a strained layer in the DFT code, 2 runs (20 atoms): 72 to 119 s each on 16 vCPUs (AMD EPYC, Intel Xeon).", "r²SCAN, HSE06, dielectric-dependent hybrid and spin–orbit levels of a strained layer in the DFT code, 2 runs (20 atoms): 95 to 107 s each on 16 vCPUs (AMD EPYC).", "r²SCAN relaxation of the superlattice (120 atoms): 429 s on 16 vCPUs (Intel Xeon)."]}